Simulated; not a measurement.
{"title": "Electromigration: the electrons' wind on dissolved Nb as it jumps into a vacancy of Mo", "method": "Plane-wave PAW DFT, at 570 eV with a Fermi–Dirac smearing of 0.1 eV and no spin–orbit coupling, in a cell of 64 sites at the cold lattice. r²SCAN relaxed this named jump's ends, from shaken starts, and its path, by a nudged elastic band of five images, and searched its start and top for lower electronic states. Other routes through the crystal weren't searched here. On a spline through that band, and with no further relaxation, 9 images (half of them by symmetry) gave self-consistent Hamiltonians on 5×5×5 k-points, which the program projected on s, p and d orbitals on 2×2×2. The highest energy is that of a parabola through the top three. The wind is from our own script, and not from that program. It sets each Hamiltonian into the infinite crystal, solves for the scattered waves at the Fermi level (broadened by 0.06 eV) to all orders, fills them as a current would with one relaxation time for all, and sums their work on the atom and its yielding neighbours. Between images it interpolates the Hamiltonians by a cubic, and takes more points of that wherever the force peaks. PBEsol, RPBE and LAK take the same path, scaled to each one's own volume of the crystal, and start from the same spin state. This is a jump in the bulk, whereas atoms in a thin line mostly move along its boundaries and faces. LAK's energies aren't given.", "our tests": "From cells of 64 sites to ones of 108 or 125, r²SCAN's K changed by 1 to 11% for the own atoms of Al, Cu and Mo, by 9 µΩ·cm (over half of a value near zero) for Rh's, and by 40% for Ni in NiAl. From about 100 sites to twice as many, it changed by 7% for that jump and by 4% for one of Al in CuAl2. Twice as many images changed it by 2% or less for Mn in Cu and Nb in Al3Nb, by 3 and 12 µΩ·cm (17% and nearly all, of values near zero) for Ir in IrAl and Rh in RhSi, and by 6 to 48% for Co in Cu, Rh, Ir, W and Co2Si, whose electronic state seems to switch on the way. A band of 11 images changed it by at most 5% in five crooked jumps, and twice the broadening raised Mo's by 11%. On unrelaxed jumps in PBEsol, a rough second route through the program's own linear response gave the force at the top within about 15% in Cu and Al and 35% in Mo. The single relaxation time is untested, and matters most where electrons and holes nearly cancel.", "lab check": "This method missed its lab check. Against 14 firmly measured effective charges times resistivities, nearly all in noble or simple metals, the main method had the wrong sign in 1 (sodium, whose cold cell distorted), and erred by a factor of 1.7 on average, with a wrong sign counted as tenfold. Against 14 less certain ones it had the wrong sign in 4, and the factor was 3.3. In transition metals its sign was wrong in 3 of 4. Most measurements include the direct force, and laboratories differ severalfold. We found none for Ru, Mo, Rh, Ir, W or a compound.", "host": {"formula": "Mo", "structure": "bcc", "space group": "Im-3m (229)", "a, b and c in r²SCAN, Å": [3.151, 3.151, 3.151]}, "jump": {"sites": "from the Mo site to another", "length, Å": 2.73, "in units of a, b and c": [0.5, 0.5, 0.5]}, "result": {"about": "K is the current's work over the whole jump, divided by the jump's length, the charge e and the current density. It's negative where the atom is pushed along the electrons' flow, towards the anode, and K over the metal's resistivity is the wind's part of this jump's effective charge Z*. The field's direct force isn't in it. An element's measured Z* combines all the jumps that carry it through the crystal, and a solute's also has the flow of vacancies around it.", "the wind's coefficient K, in µΩ·cm, for a current along the jump": {"r²SCAN": 76, "PBEsol": 80, "RPBE": 82, "LAK": 76}, "K with the Fermi level 0.05 eV lower and higher, in r²SCAN": [73, 81], "direction": "As calculated, with the current along the jump, the wind pushes it against the electrons' flow in each method, and their range is 8% of their mean. K's real sign may be the opposite, since this method often had the wrong sign against the few, uncertain measurements in transition metals.", "the size of its mean force at 10 MA/cm², in r²SCAN, eV/µm": 0.076, "the highest energy over the start, with no current, eV": {"r²SCAN": 1.21, "PBEsol": 1.16, "RPBE": 1.11}, "rates": {"about": "The common logarithm of (kT/h) exp(−E/kT), per second, for this jump once the vacancy is there, with the highest energy as E. The prefactor is assumed, so it may be a power of ten or two off. In our tests, larger cells changed such barriers by up to 7%, or by up to about 2.5 powers of ten at 105 °C.", "105 °C": {"r²SCAN": -3.2, "PBEsol": -2.6, "RPBE": -1.9}, "400 °C": {"r²SCAN": 4.1, "PBEsol": 4.5, "RPBE": 4.8}}}, "along the path, in r²SCAN": {"the atom's progress along the jump at each image, Å": [0.08, 0.36, 0.68, 1.03, 1.36, 1.69, 2.03, 2.35, 2.65], "energy at each image, eV": [0.0, 0.27, 0.88, 1.2, 1.2, 1.2, 0.88, 0.27, 0.0], "K in each stretch between images, µΩ·cm": [156, 44, 39, 100, 98, 39, 45, 143], "its nearest atoms in r²SCAN, Å": {"at the start": ["3 Mo at 2.72", "3 Mo at 2.76", "1 Mo at 2.83", "3 Mo at 3.11", "3 Mo at 3.19"], "at the top": ["3 Mo at 2.68", "3 Mo at 2.72"]}, "the whole defect's resistivity, µΩ·cm per at.%": {"by our script, with Ziman's formula, along the jump": {"at the start": 7.75, "at the middle image": 10.9}, "at the start, as a mean over directions": {"by that formula": 7.91, "by the program's own solver, in r²SCAN": 6.46}}}, "series": ["The electrons' wind on dissolved Nb in conductors for wiring", "The electrons' wind on atoms that jump 2.73 Å into a vacancy of Mo"], "structures, in r²SCAN": {"crystal": {"primitive vectors, Å": [[-1.5755, 1.5755, 1.5755], [1.5755, -1.5755, 1.5755], [1.5755, 1.5755, -1.5755]], "atoms, Å": ["Mo 0 0 0"], "supercell, in primitive vectors": [[4, 0, 0], [0, 4, 0], [0, 0, 4]]}, "the jump's two sites, Å": [[0.0, 0.0, 0.0], [1.5755, 1.5755, 1.5755]], "the atom and its nearest at the start, from its first site": ["Nb 0.045 0.045 0.044", "Mo 1.595 1.596 -1.565", "Mo -1.565 1.596 1.596", "Mo 1.596 -1.566 1.596", "Mo -1.577 1.583 -1.577", "Mo 1.583 -1.577 -1.576", "Mo -1.577 -1.578 1.582", "Mo -1.589 -1.589 -1.589", "Mo 3.155 0.007 0.007", "Mo 0.005 3.156 0.005", "Mo 0.006 0.004 3.156", "Mo -3.149 0 -0.001", "Mo 0 -3.148 -0.001", "Mo 0 0 -3.149", "Mo 0.019 3.138 3.137", "Mo 3.139 3.141 0.017", "Mo 3.14 0.018 3.139"], "the atom and its nearest at the top, from its first site": ["Nb 0.684 0.684 0.684", "Mo 1.611 1.613 -1.649", "Mo -1.649 1.612 1.614", "Mo 1.612 -1.65 1.614", "Mo -0.031 -0.034 3.205", "Mo 3.205 -0.032 -0.034", "Mo -0.032 3.207 -0.034", "Mo 1.58 -1.552 -1.55", "Mo -1.552 -1.553 1.579", "Mo -1.553 1.581 -1.551", "Mo 0.013 3.113 3.112", "Mo 3.115 0.011 3.113", "Mo 3.114 3.115 0.013", "Mo -1.564 -1.564 -1.566", "Mo -3.098 0.003 0.001", "Mo 0.003 -3.098 0.002", "Mo 0.002 0.003 -3.098", "Mo 1.576 4.68 1.577", "Mo 1.578 1.576 4.68", "Mo 4.68 1.576 1.579", "Mo 3.151 3.15 3.152"]}, "run_times": ["r²SCAN relaxation of the perfect crystal (1 atoms): 5 s on 8 vCPUs (AMD EPYC).", "r²SCAN relaxations and nudged elastic band in the DFT code (63 atoms): 6,153 s on 16 vCPUs (Intel Xeon).", "r²SCAN single points along a jump, with their models in local orbitals, in the DFT code (63 atoms): 1,277 s on 16 vCPUs (AMD EPYC 9755).", "PBEsol stresses of the perfect crystal, for its volume, in the DFT code (1 atoms): 10 s on 8 vCPUs (AMD EPYC).", "PBEsol single points along a jump, with their models in local orbitals, in the DFT code (63 atoms): 1,605 s on 16 vCPUs (Intel Xeon 6975P-C).", "RPBE stresses of the perfect crystal, for its volume, in the DFT code (1 atoms): 6 s on 8 vCPUs (AMD EPYC).", "RPBE single points along a jump, with their models in local orbitals, in the DFT code (63 atoms): 1,282 s on 16 vCPUs (Intel Xeon).", "LAK stresses of the perfect crystal, for its volume, in the DFT code (1 atoms): 7 s on 8 vCPUs (AMD EPYC).", "LAK single points along a jump, with their models in local orbitals, in the DFT code (63 atoms): 551 s on 16 vCPUs (AMD EPYC).", "r²SCAN residual resistivity in the DFT code (63 atoms): 209 s on 16 vCPUs (AMD EPYC 9755)."]}